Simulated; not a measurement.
{"material": "amorphous SiO₂/largely crystalline HfO₂ with an oxide layer of Ag", "family": "dipole layers between amorphous silica and largely crystalline hafnia", "design": {"dopant": "Ag", "codopant": null, "share": 50}, "added_cations_1e14_per_cm2": {"Ag": 7.26}, "method": "Learned potentials made this structure. NEP89 quenched the two films, and PET-MAD relaxed them, and then, with every mass set to 25 u, melted the middle of the stack at 5000 K, held it at 3200 K for 4.5 ps, cooled it to 1400 K in 9 ps and then to 100 K, and relaxed it. r²SCAN at 500 eV (PAW, Γ point, dipole correction) then relaxed it for up to 12 steps, towards 0.12 eV/Å. Atoms tagged 0 stayed where the potentials put them, and those tagged 2 moved as one body. The undoped stacks' and crystalline oxides' values were calculated beforehand in the DFT code, with the same PAW files. A threshold shift is the vacuum step of a blank, which is the same stack with a layer of HfO₂, less this stack's.", "check_against_measurements": "This method missed its check: for six elements, differences between mean shifts were 0.32 V off, where 0.25 was allowed and predicting no change gives 0.44. That supports a large change's direction, and not its size. The other quantities are unchecked. No measured shift was compared for Ag.", "limits": "There is no silicon channel, gate metal or fixed charge, and the layer was put at the interface by hand. The potentials have no explicit long-range electrostatics. PET-MAD's energies favour large dipoles more than r²SCAN's do, so it probably exaggerates differences between layers. The slab's free faces can set its gap. The melt's height is fixed by an assumed volume for each oxide, which the added thickness mostly repeats.", "note": "This is one small glass. Its step scatters from glass to glass by 0.6 to 1.2 V, depending on the layer, so only the mean of many is a prediction. A state's shares are as the DFT code divides it among the atoms, and another division would give other shares.", "zero_of_the_shifts": "The blank only adds HfO₂ to HfO₂, which should shift nothing, yet its vacuum step lies 0.26 ± 0.05 V from that of the stack with no layer, for an unknown cause. So the zero of these shifts is unsure by about that much, and those from the blank were mostly more negative than the measured ones.", "threshold_shift_of_all_cells_V": {"mean": -0.943, "standard_error": 0.082, "cells": 121, "mean_from_the_stack_with_no_layer": -0.669}, "r2SCAN": {"vacuum_step_hafnia_less_silica_eV": -0.601, "slab_gap_eV": 1.993, "highest_filled_state_shares": {"Si": 0.02, "O": 0.38, "Hf": 0.0, "Ag": 0.6}, "lowest_empty_state_shares": {"Si": 0.02, "O": 0.34, "Hf": 0.05, "Ag": 0.58}, "threshold_shift_V": -1.481, "largest_force_left_eV_per_angstrom": 0.042, "dopants": {"Ag": {"effective_coordination_number": 2.69, "oxygen_bond_angstrom": 2.251, "share_of_its_oxygens_on_Si": 0.65, "share_of_its_oxygens_on_Hf": 0.47}}, "Si_O_Si_bridges": 43, "oxygens_on_one_Si": 10, "O_O_bonds": 0}, "structure_from_the_learned_potentials": {"cell_angstrom": [10.5, 10.5, 28.0], "elements": "Si Si Si O O Si O Si O O O O O Si O Si O Si O O O Si O O Si O O O O O Si Si Si O Si Si O Si O O O O Si O Si O O O O O Si Si O O O Si Si O O O Si O O Si O O O O O O O O Hf O O O Hf O O O O O O O O O O O Hf Hf O O O O Hf O Hf Hf Hf Hf Hf O O O O Hf O Hf O Hf Hf O O O O Hf O O Hf O Hf Hf Hf O O Hf Hf O Hf Hf O O O O Hf O O O O O O O O O Ag Ag O O Ag Ag O Ag O Ag Ag Ag", "tags": "100000100111101010100010000011111100110000011010001111111110111101101000122212212212222111111221112121211212122211211122211221112212212111221221111111111111", "positions_angstrom": [[4.784, 4.863, 11.206], [4.351, 6.326, 8.642], [2.448, 8.462, 7.793], [2.838, 4.144, 5.953], [7.627, 9.33, 5.095], [5.653, 1.527, 7.543], [5.026, 0.859, 8.875], [7.677, 0.293, 5.79], [6.146, 0.677, 6.223], [0.785, 4.336, 12.541], [6.834, 2.808, 14.667], [4.145, 6.033, 10.222], [4.255, 9.088, 15.331], [7.079, 5.138, 5.896], [7.692, 7.489, 12.609], [1.261, 4.443, 6.203], [2.003, 4.259, 10.173], [0.442, 7.311, 6.144], [3.257, 10.487, 10.798], [1.574, 8.473, 6.41], [0.241, 3.421, 5.402], [9.214, 2.897, 5.718], [8.782, 5.339, 11.981], [8.537, 1.519, 5.059], [8.112, 7.9, 5.726], [5.745, 7.101, 8.484], [7.882, 7.853, 7.346], [10.353, 6.924, 7.595], [10.006, 3.719, 10.338], [8.256, 2.967, 17.432], [0.073, 7.575, 9.1], [9.524, 10.233, 10.472], [7.558, 6.301, 11.529], [0.202, 6.15, 9.874], [7.291, 6.694, 8.336], [4.309, 4.074, 6.632], [5.055, 0.086, 13.271], [5.479, 2.811, 15.577], [3.362, 9.729, 8.141], [4.557, 2.524, 6.944], [8.149, 4.062, 5.334], [8.451, 0.153, 7.208], [8.473, 1.536, 8.076], [9.616, 8.763, 9.698], [3.528, 0.388, 9.218], [7.405, 5.312, 7.487], [1.493, 8.345, 9.086], [3.285, 7.091, 7.708], [7.002, 2.208, 8.146], [9.685, 7.836, 5.291], [4.043, 0.007, 14.537], [9.765, 4.087, 11.968], [7.795, 6.57, 9.891], [3.524, 4.529, 12.258], [8.498, 10.205, 11.673], [8.494, 3.006, 14.625], [1.913, 0.985, 10.809], [9.011, 1.012, 9.511], [0.52, 0.212, 10.975], [4.376, 4.826, 8.066], [2.14, 3.866, 11.739], [5.264, 3.421, 10.67], [2.114, 2.225, 11.83], [0.622, 4.623, 9.423], [0.984, 4.418, 7.823], [2.247, 1.429, 9.231], [2.518, 0.401, 14.173], [9.368, 2.627, 7.316], [4.554, 1.402, 15.45], [7.318, 6.586, 5.161], [1.026, 5.926, 5.565], [5.529, 4.662, 5.706], [1.418, 10.007, 18.832], [3.843, 6.474, 21.118], [6.33, 1.228, 22.878], [3.843, 9.974, 21.12], [6.801, 2.988, 18.86], [6.373, 6.475, 20.921], [1.126, 6.47, 20.942], [5.269, 4.69, 19.077], [6.329, 4.726, 22.875], [3.531, 1.221, 22.938], [0.258, 2.944, 17.185], [8.77, 8.222, 22.941], [1.085, 4.721, 22.898], [6.33, 8.231, 22.871], [9.1, 2.968, 21.126], [8.999, 3.013, 12.984], [6.706, 9.954, 18.858], [4.003, 8.324, 17.43], [5.229, 8.209, 19.23], [10.499, 4.681, 19.198], [5.283, 1.284, 19.331], [6.372, 9.982, 20.917], [2.382, 6.472, 22.521], [5.337, 10.031, 17.449], [1.435, 6.498, 18.772], [9.289, 4.759, 17.416], [10.217, 1.219, 21.421], [9.276, 1.224, 17.487], [7.623, 9.973, 22.506], [10.492, 8.255, 19.294], [1.127, 9.973, 20.94], [5.302, 6.615, 17.204], [2.526, 1.248, 19.157], [2.382, 2.97, 22.521], [8.043, 6.595, 17.013], [10.214, 4.719, 21.424], [7.803, 8.182, 19.07], [7.623, 6.472, 22.508], [2.382, 9.972, 22.522], [9.099, 9.97, 21.124], [8.089, 9.904, 17.167], [3.04, 2.985, 17.356], [6.374, 2.971, 20.918], [1.469, 3.034, 18.807], [7.827, 1.16, 19.012], [9.118, 1.62, 15.288], [7.622, 2.969, 22.507], [3.53, 8.222, 22.937], [4.961, 4.724, 21.402], [3.992, 4.917, 17.399], [6.6, 6.505, 18.726], [1.127, 2.966, 20.939], [3.845, 2.973, 21.122], [9.268, 8.194, 17.674], [4.03, 1.205, 17.736], [2.54, 4.802, 18.968], [4.96, 8.226, 21.4], [4.962, 1.224, 21.401], [4.664, 4.189, 15.56], [1.086, 8.223, 22.898], [8.769, 4.719, 22.939], [0.069, 9.85, 17.228], [10.216, 8.222, 21.423], [7.81, 4.847, 18.901], [10.485, 1.184, 19.186], [2.808, 10.108, 17.29], [1.086, 1.223, 22.898], [8.772, 1.218, 22.94], [0.031, 6.532, 17.309], [9.1, 6.471, 21.129], [3.529, 4.723, 22.936], [5.716, 2.586, 17.198], [7.803, 6.753, 14.748], [4.978, 1.797, 12.036], [2.808, 6.544, 17.127], [2.529, 8.255, 18.949], [8.928, 0.232, 13.651], [6.673, 9.297, 15.486], [6.115, 5.594, 11.813], [7.341, 2.413, 10.856], [8.96, 4.383, 15.33], [1.024, 10.012, 15.339], [1.613, 2.197, 15.401], [6.43, 9.12, 12.797]]}, "structure_after_r2SCAN": {"cell_angstrom": [10.5, 10.5, 28.0], "elements": "Si Si Si O O Si O Si O O O O O Si O Si O Si O O O Si O O Si O O O O O Si Si Si O Si Si O Si O O O O Si O Si O O O O O Si Si O O O Si Si O O O Si O O Si O O O O O O O O Hf O O O Hf O O O O O O O O O O O Hf Hf O O O O Hf O Hf Hf Hf Hf Hf O O O O Hf O Hf O Hf Hf O O O O Hf O O Hf O Hf Hf Hf O O Hf Hf O Hf Hf O O O O Hf O O O O O O O O O Ag Ag O O Ag Ag O Ag O Ag Ag Ag", "tags": "100000100111101010100010000011111100110000011010001111111110111101101000122212212212222111111221112121211212122211211122211221112212212111221221111111111111", "positions_angstrom": [[4.854, 4.954, 11.173], [4.351, 6.326, 8.642], [2.448, 8.462, 7.793], [2.838, 4.144, 5.953], [7.627, 9.33, 5.095], [5.653, 1.527, 7.543], [5.029, 0.854, 8.87], [7.677, 0.293, 5.79], [6.146, 0.677, 6.223], [0.879, 4.472, 12.443], [7.028, 2.898, 14.294], [4.157, 6.115, 10.228], [4.426, 9.236, 14.946], [7.079, 5.138, 5.896], [7.867, 7.573, 12.416], [1.261, 4.443, 6.203], [2.108, 4.345, 10.109], [0.442, 7.311, 6.144], [3.251, 10.502, 10.779], [1.574, 8.473, 6.41], [0.241, 3.421, 5.402], [9.214, 2.897, 5.718], [8.813, 5.312, 11.898], [8.537, 1.519, 5.059], [8.112, 7.9, 5.726], [5.745, 7.101, 8.484], [7.882, 7.853, 7.346], [10.353, 6.924, 7.595], [10.111, 3.74, 10.25], [8.471, 3.159, 17.031], [0.08, 7.592, 9.092], [9.562, 10.26, 10.429], [7.631, 6.319, 11.463], [0.252, 6.182, 9.876], [7.291, 6.694, 8.336], [4.309, 4.074, 6.632], [5.202, 0.187, 12.884], [5.652, 2.958, 15.161], [3.362, 9.729, 8.141], [4.557, 2.524, 6.944], [8.149, 4.062, 5.334], [8.451, 0.153, 7.208], [8.473, 1.536, 8.076], [9.628, 8.796, 9.646], [3.524, 0.395, 9.205], [7.405, 5.312, 7.487], [1.5, 8.356, 9.082], [3.285, 7.091, 7.708], [7.002, 2.208, 8.146], [9.685, 7.836, 5.291], [4.194, 0.141, 14.147], [9.888, 4.142, 11.853], [7.864, 6.559, 9.837], [3.621, 4.544, 12.219], [8.528, 10.216, 11.613], [8.672, 3.094, 14.353], [1.934, 1.024, 10.8], [9.063, 1.044, 9.487], [0.547, 0.239, 10.954], [4.376, 4.826, 8.066], [2.226, 3.942, 11.671], [5.376, 3.591, 10.502], [2.118, 2.312, 11.759], [0.7, 4.674, 9.397], [0.984, 4.418, 7.823], [2.265, 1.456, 9.21], [2.673, 0.511, 13.76], [9.368, 2.627, 7.316], [4.712, 1.562, 15.018], [7.318, 6.586, 5.161], [1.026, 5.926, 5.565], [5.529, 4.662, 5.706], [1.671, 10.205, 18.402], [4.112, 6.679, 20.68], [6.599, 1.432, 22.439], [4.112, 10.178, 20.681], [7.018, 3.185, 18.427], [6.641, 6.679, 20.482], [1.394, 6.675, 20.503], [5.515, 4.88, 18.622], [6.598, 4.93, 22.436], [3.799, 1.425, 22.499], [0.485, 3.137, 16.775], [9.039, 8.426, 22.502], [1.353, 4.925, 22.459], [6.599, 8.435, 22.432], [9.368, 3.172, 20.687], [9.177, 2.962, 12.736], [6.931, 10.148, 18.424], [4.231, 8.506, 16.978], [5.484, 8.417, 18.782], [10.762, 4.88, 18.762], [5.531, 1.476, 18.894], [6.641, 10.186, 20.478], [2.65, 6.676, 22.082], [5.57, 10.231, 17.0], [1.677, 6.698, 18.323], [9.526, 4.939, 17.015], [10.486, 1.423, 20.982], [9.5, 1.413, 17.145], [7.892, 10.177, 22.067], [10.753, 8.448, 18.857], [1.395, 10.177, 20.501], [5.535, 6.803, 16.767], [2.783, 1.444, 18.742], [2.65, 3.174, 22.082], [8.271, 6.774, 16.623], [10.483, 4.923, 20.985], [8.049, 8.371, 18.653], [7.891, 6.676, 22.069], [2.65, 10.176, 22.083], [9.368, 10.174, 20.685], [8.319, 10.105, 16.786], [3.264, 3.173, 16.918], [6.643, 3.175, 20.479], [1.726, 3.232, 18.378], [8.06, 1.358, 18.626], [9.321, 1.735, 15.018], [7.891, 3.173, 22.068], [3.799, 8.426, 22.498], [5.23, 4.928, 20.963], [4.223, 5.117, 16.95], [6.84, 6.699, 18.298], [1.396, 3.17, 20.5], [4.114, 3.177, 20.683], [9.504, 8.394, 17.267], [4.252, 1.392, 17.316], [2.797, 5.009, 18.52], [5.229, 8.43, 20.961], [5.231, 1.428, 20.962], [4.886, 4.359, 15.117], [1.354, 8.427, 22.459], [9.037, 4.923, 22.5], [0.293, 10.06, 16.832], [10.484, 8.426, 20.984], [8.055, 5.046, 18.49], [10.758, 1.395, 18.78], [3.02, 10.316, 16.85], [1.355, 1.428, 22.459], [9.041, 1.422, 22.501], [0.26, 6.728, 16.874], [9.369, 6.675, 20.69], [3.798, 4.927, 22.497], [5.924, 2.745, 16.766], [7.986, 7.019, 14.5], [5.099, 1.892, 11.716], [3.032, 6.736, 16.671], [2.78, 8.45, 18.5], [9.071, 0.207, 13.55], [6.9, 9.562, 15.069], [6.166, 5.694, 11.802], [7.505, 2.617, 10.844], [9.162, 4.507, 14.944], [1.162, 10.06, 14.876], [1.761, 2.295, 15.005], [6.494, 9.137, 12.457]]}, "run_times": ["melt and quench of 2 cells with the learned potential PET-MAD, 64 runs (156 atoms): 2,082 to 5,046 s each on 4 vCPUs (AMD EPYC, Intel Xeon).", "r²SCAN relaxation, 124 runs (156 atoms): 103 to 966 s each on 16 vCPUs (AMD EPYC, Intel Xeon).", "HSE06 single point, 4 runs (156 atoms): 426 to 676 s each on 16 vCPUs (AMD EPYC, Intel Xeon)."]}